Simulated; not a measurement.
{"formula": "Na3LiPa2Te6", "space_group": "C2/m", "property": "altermagnetism and spin splitting", "method": {"name": "r²SCAN+rVV10", "program": "dft", "known_error": "Its classing of a given order agreed with a second analysis for all 137 antiferromagnets in our tests, so it is as sure as the calculated order and structure."}, "notes": ["The values leave out spin–orbit coupling.", "The remaining notes are on the crystal's structure and ground state.", "Few compounds of Pa have been made, so a missing competing phase is likelier than usual.", "A partly filled 5f shell has several states in r²SCAN, and a calculation can end in one that is up to 0.1 eV per atom above the lowest, with another gap and another ranking of the magnetic orders.", "The moments on protactinium are the spins alone, without the orbital moment, which opposes the spin and is usually as large or larger. The real moments on protactinium, and their order, may be quite different, or they may vanish.", "Spin–orbit coupling, which is left out, splits the 5f bands of protactinium, and may change the band gap markedly.", "With moments on an open 5f shell, the gap in r²SCAN+rVV10 was typically one to two thirds of HSE06's in our tests, both without spin–orbit coupling, which may narrow them.", "r²SCAN+rVV10 can choose the wrong magnetic order, or give one to a crystal that really has none."], "values": {"is_altermagnet": false, "largest_spin_moment_within_a_sphere_μB": 1.06}, "structure": {"cell": {"a": 7.703, "b": 13.336, "c": 7.792, "beta": 109.26}, "sites": [["Na", "2a", 0, 0, 0], ["Na", "4g", 0, 0.3338, 0], ["Li", "2d", 0, 0.5, 0.5], ["Pa", "4h", 0, 0.1668, 0.5], ["Te", "4i", 0.242, 0, 0.7367], ["Te", "8j", 0.2466, 0.3319, 0.7351]], "relaxed_in": "r²SCAN+rVV10", "starting_structure": "a calculated one from the Alexandria database"}, "ground_state": {"method": "r²SCAN+rVV10", "program": "dft", "energy_above_hull_meV_per_atom": 4, "magnetic_order": "antiferromagnetic"}, "notes_on_the_results": {"notes": ["In the calculated order, spins are opposed in all of the Pa–Pa pairs at 4.45 Å. The real crystal's pattern can be another.", "It isn't an altermagnet, since an inversion takes one spin's atoms to the other's, which makes the two spins' bands the same at every k-point. None of the orders that were searched is one."]}}